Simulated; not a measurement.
{"formula": "TmAgSn", "space_group": "P6_3mc", "property": "Seebeck coefficient against doping and temperature", "of": {"carriers": "holes"}, "method": {"name": "Boltzmann equation at a constant relaxation time, on r²SCAN's bands with spin–orbit coupling", "program": "VASP 6.6.1 and BoltzTraP2 26.3.1", "known_error": "In our tests on six undoped semimetals at 300 K, it had the wrong sign in four, and missed the measured coefficients by 9 to 177 μV/K. In later tests with our DFT code on ScAs and WSi₂, whose bands overlap by over 1 eV, it had the right signs, and missed their small coefficients by up to 7 μV/K. Our only test on a doped crystal whose bands overlap by over 0.1 eV in r²SCAN was Cu₃SbSe₄, which is really a semiconductor, and there it missed measured coefficients by up to 340 μV/K."}, "notes": ["The bands are VASP's, with its own PAW files, since our DFT code can't give spin–orbit coupling with the PAW files that we made to hold 4f in the core. So their gap without the coupling can differ from the ground state's.", "Each mass is that of one parabolic band with as many holes and the same conductivity or Seebeck coefficient. Those are of the holes alone, and count the undoped crystal's own among them.", "The values without an axis are for grains of all orientations side by side.", "While one sign of carrier conducts, the coefficient depends on how the relaxation time changes with energy, and not on its length. The second set of values has scattering in proportion to the density of states, which in doped crystals missed measurements by more, nearly always falling short, and sometimes had the wrong sign. Among undoped semimetals it had the measured sign in CoSi, NbP, NbAs, TaAs and ScAs, but on r²SCAN's bands not in Fe₂VAl.", "Doping only moves the Fermi level in the static crystal's bands, which is crude at 10²¹ per cm³. Phonon drag and polarons are left out, and whether the crystal can be so doped or so heated isn't calculated.", "The remaining notes are on the crystal's structure and ground state.", "Tm is calculated as trivalent, with its 4f electrons held in the core, so their moment and levels are left out. Its PAW file is pslibrary's, regenerated with an added f projector that was set by agreement with VASP.", "The ground state's values with spin–orbit coupling are our DFT code's without it, plus the changes that VASP finds in r²SCAN, since our DFT code can't add it with our PAW files that hold 4f electrons in the core."], "caution": "Some of these results are doubtful; see the notes after them.", "values": {"net_doping_per_cm3": [1e+18, 1e+19, 1e+20, 1e+21], "seebeck_coefficient_microvolt_per_K": {"300 K": [-14, -14, -14, 5], "600 K": [-25, -25, -25, 8], "900 K": [-31, -31, -30, 11]}, "seebeck_coefficient_with_scattering_by_density_of_states_microvolt_per_K": {"300 K": [3, 3, 2, -16], "600 K": [5, 5, 5, -13], "900 K": [6, 6, 5, -10]}, "seebeck_coefficient_by_axis_microvolt_per_K": {"a": {"300 K": [-14, -14, -14, 2], "600 K": [-25, -25, -25, 1], "900 K": [-32, -32, -31, 1]}, "c": {"300 K": [-14, -14, -13, 19], "600 K": [-24, -24, -22, 35], "900 K": [-28, -28, -23, 46]}}, "conductivity_over_relaxation_time_1e18_per_ohm_m_s": {"300 K": [86, 86, 83, 63], "600 K": [86, 85, 83, 68], "900 K": [86, 86, 84, 74]}, "conductivity_over_relaxation_time_by_axis_1e18_per_ohm_m_s": {"a": {"300 K": [110, 110, 100, 76], "600 K": [110, 110, 100, 81], "900 K": [110, 110, 100, 87]}, "c": {"300 K": [41, 41, 40, 39], "600 K": [42, 42, 41, 42], "900 K": [44, 44, 43, 46]}}, "undoped_seebeck_coefficient_microvolt_per_K": {"300 K": -14, "600 K": -25, "900 K": -31}, "undoped_seebeck_coefficient_with_scattering_by_density_of_states_microvolt_per_K": {"300 K": 3, "600 K": 5, "900 K": 6}, "undoped_seebeck_coefficient_by_axis_microvolt_per_K": {"a": {"300 K": -14, "600 K": -25, "900 K": -32}, "c": {"300 K": -14, "600 K": -24, "900 K": -28}}, "undoped_conductivity_over_relaxation_time_1e18_per_ohm_m_s": {"300 K": 86, "600 K": 86, "900 K": 86}, "undoped_conductivity_over_relaxation_time_by_axis_1e18_per_ohm_m_s": {"a": {"300 K": 110, "600 K": 110, "900 K": 110}, "c": {"300 K": 41, "600 K": 42, "900 K": 44}}, "undoped_carriers_of_each_sign_per_cm3": {"300 K": 4.7e+20, "600 K": 5e+20, "900 K": 5.5e+20}, "fermi_level_below_the_valence_band_top_eV": {"300 K": [0.75, 0.76, 0.77, 0.99], "600 K": [0.76, 0.76, 0.78, 0.98], "900 K": [0.77, 0.77, 0.79, 0.98]}, "conductivity_mass_in_electron_masses": {"300 K": [0.26, 0.26, 0.27, 0.45], "600 K": [0.28, 0.28, 0.29, 0.45], "900 K": [0.3, 0.3, 0.31, 0.46]}, "seebeck_mass_in_electron_masses": {"300 K": [0.19, 0.19, 0.19, 0.29], "600 K": [0.2, 0.2, 0.19, 0.37], "900 K": [0.23, 0.23, 0.23, 0.44]}, "highest_power_factor_over_relaxation_time_1e10_W_per_m_K2_s": {"300 K": 0.18, "600 K": 0.43, "900 K": 0.83}, "doping_at_that_power_factor_per_cm3": {"300 K": 1e+21, "600 K": 1e+21, "900 K": 1e+21}, "seebeck_coefficient_at_that_power_factor_microvolt_per_K": {"300 K": 5, "600 K": 8, "900 K": 11}, "overlap_of_these_bands_eV": 0.96}, "structure": {"cell": {"a": 4.663, "c": 7.334}, "sites": [["Tm", "2a", 0, 0, 0], ["Ag", "2b", "1/3", "2/3", 0.1782], ["Sn", "2b", "1/3", "2/3", 0.7788]], "relaxed_in": "r²SCAN", "starting_structure": "a calculated one from the Materials Project"}, "ground_state": {"method": "r²SCAN", "program": "our DFT code", "energy_above_hull_meV_per_atom": 0, "magnetic_order_without_4f_moments": "none"}, "notes_on_the_results": {"notes": ["The undoped crystal's own electrons and holes change the coefficient by 10 μV/K or more up to 10²⁰ per cm³ at 300 K, up to 10²¹ at 600 K and up to 10²¹ at 900 K, and the second set's often at heavier doping and lower temperature too. Those values, of which some even have their sign reversed, hang on the overlap, and on giving electrons and holes the same relaxation time. r²SCAN can close a real gap. In our DFT code and without spin–orbit coupling, HSE06 gives these bands no gap.", "The bands have an overlap of 0.96 eV, against an overlap of 0.97 eV without spin–orbit coupling. A narrow gap or an overlap can change much with the method, and these results with it. The 4f electrons of Tm are held in the core. That leaves out their moments, which would scatter the carriers, and their levels, which may lie in the gap and trap them.", "Within 0.3 eV of their top, the valence bands have maxima at a point near k = (0, 0, 0.1) (2 valleys). Here k is in the reciprocal axes of the conventional cell. Valleys with a barrier of under 15 meV between them count as one.", "BoltzTraP2 interpolated the bands from 665 k-points that symmetry leaves distinct, and misses further points in and around the overlap by about 2 meV.", "If the real crystal has a gap, even HSE06 may leave it too narrow or closed, since the structure was relaxed without one, which can move the bonds that set it.", "The undoped values hang on the overlap, and the coefficient above all on the assumption that electrons and holes have the same relaxation time. At 300, 600 and 900 K the two sets disagree even in its sign, so the bands alone don't settle it.", "The highest power factor is sought among the dopings of 10¹⁷ to 10²¹ per cm³ that give the coefficient the carriers' own sign, and leave the Fermi level within 0.5 eV of the overlap. At 300, 600 and 900 K it is still rising at one of those limits. At 300, 600 and 900 K its coefficient is under 100 μV/K in size, so the carriers' own conduction of heat would leave a poor thermoelectric.", "The remaining notes are on the crystal's structure and ground state.", "Only estimates put some other structures of this formula higher, so one may still be lower. They rest partly on a stored DFT result in VASP's r²SCAN, shifted by a fit to the scale of our DFT code's r²SCAN, and partly on structures that a learned potential relaxed, and DFT didn't."]}, "run_times": {"this_property": ["VASP, r²SCAN single point, 2 runs (6 atoms): 90 s (48 k-points, light settings) and 3.7 min (486 k-points) on 4 vCPUs (AMD EPYC).", "VASP, r²SCAN single point with band energies (6 atoms, 486 k-points, bands at 88 k-points): 3.3 min on 16 vCPUs (Intel Xeon).", "VASP, r²SCAN+SOC single point with band energies, 4 runs (6 atoms, 486 k-points): from 21 min (bands at 30 k-points) to 53 min (bands at 179 k-points) on 16 vCPUs, summing to 2.7 h.", "BoltzTraP2, band interpolation and Boltzmann transport (6 atoms, 22 bands, 665 irreducible k-points): 32 s on 4 vCPUs (Intel Xeon).", "BoltzTraP2, band interpolation and search for valleys (6 atoms, 22 bands, 665 irreducible k-points): 29 s on 4 vCPUs (Intel Xeon).", "Together these used 45 vCPU-hours."]}}